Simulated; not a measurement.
{"formula": "ScMg5Ga6", "space_group": "Immm", "property": "optical response and colour of a metal", "method": {"name": "r²SCAN", "program": "dft", "known_error": "In our tests on 21 metals, its reflectance near 633 nm missed the measured one by 4 percentage points in the median, but by 19 to 28 in copper, TiN and AuAl₂, and in an earlier test by 38 in VN."}, "notes": ["The spectrum is that of independent particles, without local fields or spin–orbit coupling. The free electrons' damping isn't calculated, but taken as 0.1 eV. The transitions between bands are smeared by 0.1 eV, and their lifetimes, which would smooth peaks and dips, are left out.", "A reflectance is a flat surface's at normal incidence, and the colour is that of its mirror reflection in daylight. They and ε are means over polarisations. The film is free-standing and has that mean ε, and the sunlight is AM1.5G. The sphere is far smaller than the wavelength, and a value for a range is a mean over photon energy. The dip is the lowest clear local minimum from 390 to 750 nm, and its place is only rough.", "The lowest plasmon is taken as the first energy at which ε₁ rises through zero with an ε₂ under 2, or under 5 if that zero is sharp. The strongest peak of energy loss can lie far higher. Over 8 eV ε₁ often grazes zero, so the plasmon can be many eV wide, and another zero could have counted. Its energy hasn't been tested against measurement."], "values": {"unscreened_plasma_energy_of_free_electrons_eV": 6.28, "least_unscreened_plasma_energy_over_polarisations_eV": 6.09, "polarisation_of_plasmon_and_onset": "none, as they are those of the mean ε", "lowest_plasmon_eV": 13.52, "interband_onset_eV": null, "reflectance_percent": {"450 nm": 67, "550 nm": 71, "633 nm": 76, "650 nm": 76}, "permittivity_at_633_nm": {"ε1": -21, "ε2": 22}, "dip_in_reflectance": {"wavelength_nm": 410, "reflectance_percent": 65}, "interband_ε2": {"0.5 eV": 115, "0.75 eV": 76, "1 eV": 56, "1.25 eV": 50, "1.5 eV": 36, "2 eV": 20, "3 eV": 14, "5 eV": 4.0}, "plasmonic_quality_−ε1/ε2_at_633_nm": 0.96, "colour_CIELAB": {"L*": 88, "a*": 2, "b*": 3, "C*": 4}, "sunlight_absorbed_by_an_opaque_piece_percent": 24, "daylight_through_a_10_nm_film_percent": 19, "width_of_hyperbolic_range_eV": 0.0, "absorption_of_a_small_sphere_in_water_um2_per_um3": {"400 to 700 nm": 12, "700 to 1350 nm": 2.3}, "mean_interband_ε2_from_800_to_2500_nm": 61}, "structure": {"cell": {"a": 4.256, "b": 8.035, "c": 12.869}, "sites": [["Sc", "2a", 0, 0, 0], ["Mg", "2d", 0.5, 0, 0.5], ["Mg", "4i", 0, 0, 0.3342], ["Mg", "4j", 0.5, 0, 0.1715], ["Ga", "4h", 0, 0.2553, 0.5], ["Ga", "8l", 0, 0.2467, 0.167]], "relaxed_in": "r²SCAN", "starting_structure": "a calculated one from the Alexandria database"}, "ground_state": {"method": "r²SCAN", "program": "dft", "energy_above_hull_meV_per_atom": 57, "magnetic_order": "none"}, "notes_on_the_results": {"notes": ["The free electrons' plasma energy is 6.28 eV (6.5 along a, 6.1 along b and 6.3 along c). With the transitions between bands, the lowest plasmon lies at 13.52 eV, where the mean ε₁ rises through zero and ε₂, with the free electrons' part, is 0.10.", "The mean ε₂ of the transitions between bands is already over 1 at 0.3 eV, the lowest energy that is looked at, so no onset is given. A clear window, in which it stays under 1 just above the plasmon, is looked for only where the plasmon lies under 5 eV.", "At 633 nm, depending on the polarisation, it reflects 75% along a, 73% along b and 78% along c, a contrast of 5 points.", "The absorption of a small sphere of it in water has no strong, clear peak between 0.5 and 5 eV, but rises to 67 μm² per μm³ by 5 eV. The sphere's plasmon needs ε₁ near −3.5 and a small ε₂."]}, "run_times": {"this_property": ["r²SCAN single point with independent-particle optics (12 atoms, 300 k-points, 150-point k-mesh for the optics, 142 bands, k·p interpolation between the k-points): 2.0 min on 4 vCPUs (AMD EPYC)."]}}